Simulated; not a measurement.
{"formula": "LuWO4Cl", "space_group": "P-1", "property": "refractive index and optical absorption", "method": {"name": "r²SCAN by independent particles, moved to HSE06's gap, without excitons, local fields, phonons or spin–orbit coupling", "program": "dft", "known_error": "In our tests on 54 crystals with direct gaps over 1.2 eV, it missed the refractive index measured below the gap by 3% on average, while Abbe numbers were about a quarter too high, and absorption near the edge was often only half the measured."}, "notes": ["If p, d or f levels of W form a band edge, spin–orbit coupling mixes them, which can brighten a weak or forbidden transition, though not one that parity forbids, and can shrink the spread between polarisations.", "r²SCAN puts lutetium's filled 4f level too high, so it may form the valence top here or mix into it, where a real crystal's doesn't.", "The onsets share the error of HSE06's gap. In our tests on 35 oxides of early transition metals to which it gave over 4 eV, HSE06's gap was always wider than the measured one, mostly an edge of absorption, by 1.0 eV on average.", "Coordinates of k are in the reciprocal axes of the conventional cell.", "The remaining notes are on the crystal's structure and ground state.", "In a wide-gap oxide of Ti, V, Nb, Ta, Mo or W, the gap in r²SCAN is typically 0 to 15% below the measured edge of absorption, by our tests."], "structure": {"cell": {"a": 5.891, "b": 6.51, "c": 6.862, "alpha": 73.56, "beta": 76.96, "gamma": 70.64}, "sites": [["Lu", "2i", 0.2422, 0.2008, 0.3679], ["W", "2i", 0.3814, 0.3561, 0.7644], ["O", "2i", 0.0909, 0.5218, 0.701], ["O", "2i", 0.3594, 0.252, 0.0319], ["O", "2i", 0.4182, 0.4749, 0.3116], ["O", "2i", 0.4746, 0.1294, 0.6313], ["Cl", "2i", -0.0015, 0.0329, 0.7293]], "relaxed_in": "r²SCAN", "starting_structure": "a calculated one from the Materials Project"}, "values": {"refractive_index_at_long_wavelengths": 1.92, "electronic_permittivity": 3.68, "refractive_index_at_589_nm": 1.96, "refractive_index_at_589_nm_by_polarisation": {"at 47° from b": 1.91, "at 27° from c": 1.97, "at 48° from b": 1.98}, "birefringence_at_long_wavelengths": 0.065, "birefringence_at_589_nm": 0.07, "abbe_number": 36, "onset_of_direct_absorption_at_1_per_μm_eV": 5.19, "onset_above_band_gap_eV": 0.4, "onset_of_direct_absorption_at_10_per_μm_eV": 5.73, "direct_absorption_at_589_nm_per_μm": 0, "efficiency_of_an_ideal_solar_cell_0.5_μm_thick_by_direct_absorption_percent": 0.0}, "ground_state": {"method": "r²SCAN", "program": "dft", "energy_above_hull_meV_per_atom": 0, "magnetic_order": "none"}, "notes_on_the_results": {"notes": ["Every transition is moved up by 0.93 eV, which makes the least direct gap 5.06 eV, as in HSE06. The band gap in HSE06 is 4.79 eV, and without phonons nothing is absorbed between the two.", "The transition across r²SCAN's least direct gap, at a point near k = (0.24, −0.2, 0.03), is weak: its Kane energy 2|p|²/m is 0.04 eV, as a mean over polarisations. The first transition at that point whose mean Kane energy is 1 eV or more lies 1.54 eV higher.", "Some polarisation reaches 1 per μm at 5.12 eV, and at 5.27 eV all of them do, a spread of 0.14 eV. The first polarisation lies at 42° from c and the last at 43° from b, 65° apart.", "Up to 12 eV, the mean ε₂, smoothed, has peaks of 4.3 at 6.8 eV, 4.8 at 8.5 eV and 5.0 at 11.2 eV."]}, "run_times": {"this_property": ["HSE06 single point with band energies (14 atoms, 24 k-points, bands at 8 k-points): 22 s on 16 vCPUs (AMD EPYC).", "r²SCAN single point with independent-particle optics, 2 runs (14 atoms, 80 k-points): 47 s (1 k-point for the optics, 47 empty bands) and 12 min (68 empty bands) on 4 vCPUs (AMD EPYC).", "Together these used 57 vCPU-minutes."]}}